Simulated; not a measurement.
{"formula": "Hf2CoGe2", "space_group": "C2/m", "property": "plasma frequency and Fermi velocity", "method": {"name": "r²SCAN", "program": "The DFT code and BoltzTraP2 26.3.1", "known_error": "In our tests on 28 metals, its plasma frequencies missed the measured ones by 13% in the median and were mostly too high, most of all in the magnets Fe and FeSn, at 1.7 and 2.6 times the measured."}, "notes": ["BoltzTraP2 interpolated the bands from 907 irreducible k-points. The sums over the Fermi surface are at 300 K, without spin–orbit coupling. The plasma frequency is Drude's, unscreened. All electrons are taken to have one mean free path λ, which isn't calculated. Correlations that make electrons heavier are left out.", "The remaining notes are on the crystal's structure and ground state.", "r²SCAN puts the magnetic metals Cr, Fe and Co too low in energy beside many of their compounds, so one that has been made can seem unstable, most of all where that element is among its competing phases."], "structure": {"cell": {"a": 9.725, "b": 3.907, "c": 9.635, "beta": 117.09}, "sites": [["Hf", "4i", 0.0047, 0, 0.1733], ["Hf", "4i", 0.1866, 0, 0.6125], ["Co", "4i", 0.2832, 0, 0.1652], ["Ge", "4i", 0.3449, 0, 0.9438], ["Ge", "4i", 0.4702, 0, 0.6195]], "relaxed_in": "r²SCAN", "starting_structure": "a calculated one, made by putting other elements into a structure from the Materials Project or the Crystallography Open Database and relaxing it with the learned potential PET-OMat"}, "values": {"plasma_frequency_eV": 3.02, "rms_fermi_velocity_1e5_m_per_s": 3.23, "resistivity_times_mean_free_path_1e-16_ohm_m2": 18.8, "lowest_plasma_frequency_eV": 2.33, "highest_plasma_frequency_eV": 3.36, "resistivity_times_mean_free_path_along_best_axis_1e-16_ohm_m2": 15.4, "resistivity_times_mean_free_path_along_worst_axis_1e-16_ohm_m2": 32.3}, "ground_state": {"method": "r²SCAN", "program": "dft", "energy_above_hull_meV_per_atom": 13, "magnetic_order": "none"}, "notes_on_the_results": {"notes": ["The plasma frequency is 3.36 eV along b, 3.28 at 9° from [10−1] and 2.33 at 9° from [101], with a root mean square of 3.02. On their own k-mesh, these sums have 0.55 states per eV and atom at the Fermi level.", "The resistivity times λ is 15.4 × 10⁻¹⁶ Ω m² along b, 15.8 at 16° from a and 32.3 at 16° from the normal to the ab plane, with a harmonic mean of 18.8."]}, "run_times": {"this_property": ["r²SCAN single point with band energies, 5 runs (10 atoms, 288 k-points): from 15 s (bands at 134 k-points) to 32 s (bands at 907 k-points) on 16 vCPUs (AMD EPYC), summing to 2.0 min.", "BoltzTraP2, band interpolation and Boltzmann transport, 3 runs (10 atoms, 6 bands): from 3 s (134 irreducible k-points) to 5 s (907 irreducible k-points) on 4 vCPUs (AMD EPYC), summing to 11 s.", "Together these used 33 vCPU-minutes."]}}